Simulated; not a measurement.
{"formula": "La4SnSbO", "space_group": "Cmcm", "property": "Mössbauer parameters", "of": {"nucleus": "121Sb"}, "method": {"name": "r²SCAN+rVV10", "program": "dft", "known_error": "In our tests its isomer shifts missed 16 measured ones by 0.5 mm/s on average, and its quadrupole couplings missed 83 measured ones of various elements, three of them Sb's, by 10% in the median."}, "notes": ["The parameters are for atoms at rest. Velocities are for the γ ray of 37.13 keV. The coupling is eQVzz, for the ground level's tabulated quadrupole moment Q of −543 mb (Stone, IAEA, INDC(NDS)-0833, 2021).", "The hyperfine field rests on the calculated magnetic order, leaves out its orbital and dipolar parts, and isn't given as a value. At Sb in Pd₂MnSb it was 15% too large (Phys. Rev. C 13, OSTI 7362589).", "The isomer shift is against InSb, from the density at the nucleus by a straight line that is fitted to the measured shifts of 16 sites. In our tests that line put InSb itself at +0.47 mm/s, and not at zero. How well it ranks similar crystals hasn't been tested.", "Spin–orbit coupling is left out, which can move the gradients at and beside Sn and Sb. In our tests it moved some heavy elements' by next to nothing, and Bi's in Bi₂Se₃ by over half.", "The gradients are those of the magnetic state, whose order, uneven filling of the orbitals or slight distortion can give a site a gradient or an asymmetry that the structure's symmetry forbids.", "The remaining notes are on the crystal's structure and ground state.", "r²SCAN+rVV10 can give a metal moments that are too large, or that the real one lacks, and can choose the wrong order."], "values": {"sites": {"Sb": {"isomer_shift_mm_per_s": 1.4, "quadrupole_coupling_mm_per_s": 2.14, "Vzz_1e21_V_per_m2": -4.89, "asymmetry": 0.49, "Vzz_axis": "along c (towards a neighbouring La)", "contact_hyperfine_field_T": null}}}, "structure": {"cell": {"a": 6.715, "b": 18.248, "c": 6.665}, "sites": [["La", "4c", 0, 0.0666, 0.25], ["La", "4c", 0, 0.423, 0.25], ["La", "8d", 0.25, 0.25, 0], ["Sn", "4c", 0, 0.8864, 0.25], ["Sb", "4c", 0, 0.6125, 0.25], ["O", "4c", 0, 0.2928, 0.25]], "relaxed_in": "r²SCAN+rVV10", "starting_structure": "a calculated one from the Alexandria database"}, "ground_state": {"method": "r²SCAN+rVV10", "program": "dft", "energy_above_hull_meV_per_atom": 41, "magnetic_order": "ferromagnetic"}, "notes_on_the_results": {"notes": ["At Sb the calculation gives a contact hyperfine field of −2.6 T, counted as positive along the crystal's net spin moment.", "By Löwdin's projections, Sb's valence shell holds 1.53 s and 3.86 p electrons, of which the p orbital along the axis of Vzz holds 1.30 electrons, and the two across it 1.28 each on average. These counts move charge from anions to cations, so they compare only between sites with like neighbours, and to about 0.03 electron. In our tests an imbalance of under 0.2 electron followed the gradient poorly. In a few test crystals an s electron was worth about −19 mm/s of shift, and a p electron +1."]}, "run_times": {"this_property": ["r²SCAN+rVV10 single point with electric field gradients, 2 runs (14 atoms, spin-polarised): 84 s (216 k-points) and 2.1 min (480 k-points) on 16 vCPUs (AMD EPYC).", "r²SCAN+rVV10 single point (14 atoms, 240 k-points, spin-polarised): 87 s on 16 vCPUs (AMD EPYC).", "Together these used 80 vCPU-minutes."]}}